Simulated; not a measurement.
{"formula": "Co6GeB2", "space_group": "Immm", "property": "Bader charges", "method": {"name": "r²SCAN, with Bader's analysis of the density", "program": "our DFT code", "known_error": "In our tests on over 100 crystals, our DFT code's and VASP's mean charges of an element differed by 0.01 e in the median, and by about 0.3 e at most, in perchlorates, where our DFT code's match a calculation with all the electrons."}, "notes": ["Sites are numbered by element in the order of the structure's list, and are given only where an element's atoms differ by 0.05 e or more.", "A Bader charge is not an oxidation state: in a salt it's usually smaller, and in an alloy it also counts how the atoms share the space.", "Our own script averages the atoms' charges, and gives any maximum of the density on a bond between two like atoms of a non-metal or metalloid to those atoms.", "Electrons between the atoms, as in an electride, count as an atom's unless the density has a maximum there.", "The remaining notes are on the crystal's structure and ground state.", "r²SCAN puts the magnetic metals Cr, Fe and Co too low in energy beside many of their compounds, so one that has been made can seem unstable, most of all where that element is among its competing phases.", "r²SCAN can give a metal moments that are too large, or that the real one lacks, and can choose the wrong order."], "structure": {"cell": {"a": 6.674, "b": 6.845, "c": 7.577}, "sites": [["Co", "8l", 0, 0.2045, 0.239], ["Co", "8m", 0.304, 0, 0.318], ["Co", "8n", 0.2944, 0.19, 0], ["Ge", "2a", 0, 0, 0], ["Ge", "2c", 0.5, 0.5, 0], ["B", "4g", 0, 0.3555, 0], ["B", "4j", 0.5, 0, 0.1175]], "relaxed_in": "r²SCAN", "starting_structure": "a calculated one from the Alexandria database"}, "values": {"mean_charges_e": {"Co": 0.12, "Ge": 0.04, "B": -0.39}, "charges_of_unlike_sites_e": {"Co1": 0.08, "Co2": 0.16, "Co3": 0.13, "Ge1": 0.21, "Ge2": -0.12}, "mean_basin_volumes_Å3": {"Co": 10.1, "Ge": 11.9, "B": 7.1}}, "ground_state": {"method": "r²SCAN", "program": "our DFT code", "energy_above_hull_meV_per_atom": 64, "magnetic_order": "ferromagnetic"}, "run_times": {"this_property": ["Our DFT code, r²SCAN single point with Bader charges (18 atoms, 8×8×8 k-mesh, spin-polarised): 81 s on 16 vCPUs (AMD EPYC)."]}}